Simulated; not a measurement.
{"formula": "NaOsBr6", "space_group": "C2/c", "property": "band gap", "method": {"name": "HSE06, without phonons or spin–orbit coupling", "program": "dft", "known_error": "In our one test on a magnet of a 4d or 5d metal HSE06's gap was about 2 eV wider than the measured one, and in 44 magnetic insulators of 3d metals it missed by 0.7 eV on average."}, "notes": ["Whether the gap is direct is judged in the zone of the magnetic cell, which is twice as large as the crystal's primitive cell and folds its bands.", "Spin–orbit coupling, which is left out, may change this gap.", "The remaining notes are on the crystal's structure and ground state.", "The magnetic orders were compared without spin–orbit coupling, which is strong on Os, and can change which is lowest.", "r²SCAN+rVV10 can choose the wrong magnetic order, or give one to a crystal that really has none."], "caution": "The crystal's structure or ground state is in some doubt; see the notes after the results.", "values": {"band_gap_eV": 1.42, "gap_type": "indirect, but nearly direct", "least_direct_gap_eV": 1.43, "band_gap_with_spin_orbit_eV": null}, "structure": {"cell": {"a": 9.843, "b": 8.152, "c": 11.508, "beta": 79.83}, "sites": [["Na", "4e", 0, 0.0247, 0.25], ["Os", "4c", 0.25, 0.25, 0], ["Br", "8f", 0.0189, 0.3343, 0.096], ["Br", "8f", 0.179, 0.2708, 0.8027], ["Br", "8f", 0.1807, 0.0404, 0.5152]], "relaxed_in": "r²SCAN+rVV10", "starting_structure": "a calculated one from the Alexandria database"}, "ground_state": {"method": "r²SCAN+rVV10", "program": "dft", "energy_above_hull_meV_per_atom": 12, "band_gap_eV": 0.68, "band_gap_with_spin_orbit_eV": 0.58, "magnetic_order": "antiferromagnetic"}, "notes_on_the_results": {"notes": ["HSE06 with spin–orbit coupling isn't set up here for magnets. The change that the coupling makes in r²SCAN+rVV10 would leave a gap of 1.32 eV, but what it does to this partly filled shell there needn't hold in HSE06.", "The remaining notes are on the crystal's structure and ground state.", "The crystal's relaxation moved far from the starting structure.", "The ground state's band edges weren't searched for again with spin–orbit coupling, so its gap with that may be too wide."]}, "run_times": {"this_property": ["HSE06 single point with band energies (32 atoms, 12 k-points, bands at 8 k-points, spin-polarised): 96 s on 32 vCPUs (Intel Xeon)."]}}